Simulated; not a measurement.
{"formula": "Sc5AuGa2", "space_group": "I4/mcm", "property": "orbital make-up of the electronic states", "method": {"name": "r²SCAN, with Löwdin's projections of the states", "program": "our DFT code", "known_error": "In our tests on 61 crystals, our DFT code and VASP agreed within 0.05 eV on a centre and 1 point on a share nine times in ten, but another choice of orbitals often changes a share by 10 to 60% of itself, and typically moves a centre by 0.1 eV, or by 0.3 for an early metal's d and 0.7 for a metal's p."}, "notes": ["Our DFT code projects the states on free atoms' orbitals, made orthogonal by Löwdin's method, and our own script averages over energy, so counts and shares are approximate.", "A shell's centre is the mean energy of the middle 80% of its filled states, over all its element's atoms, and its marks are the means around their 10% and 90% points. Its count includes its share of the bonds, so a formally empty shell has one too.", "Energies are from the Fermi level, and states are counted down to −12 eV, or −17 for Sc 3d, Ga 4s and Ga 4p. A shell may have gaps between its marks, so its centre is a mean and needn't be a level. Weight in a distant band can pull a mark far out, and the centre too.", "Densities of states are of both spins, and are converged to about 5%, except beside narrow peaks and in dips. Those at the Fermi level are averaged over about 0.1 eV, so beside a steep edge they take in its tail.", "The rest of the states lies in shells that aren't named, such as most elements' outer s, or in no orbital, as between the atoms. Most metals' empty p shells aren't projected on, so their neighbours' counts and shares take in part of that weight.", "The d shell of Sc is wide enough to take in part of the neighbours' states, so its weight in the filled states and at the Fermi level can be too high.", "These states are calculated without spin–orbit coupling, which would split Au 5d."], "values": {"filled_shells": {"Sc 3d": {"electrons_per_atom": 1.8, "centre_eV": -1.43, "lower_mark_eV": -4.9, "upper_mark_eV": -0.2}, "Au 5d": {"electrons_per_atom": 9.5, "centre_eV": -5.01, "lower_mark_eV": -5.2, "upper_mark_eV": -4.8}, "Ga 4s": {"electrons_per_atom": 1.2, "centre_eV": -6.54, "lower_mark_eV": -8.3, "upper_mark_eV": -3.4}, "Ga 4p": {"electrons_per_atom": 2.8, "centre_eV": -2.05, "lower_mark_eV": -5.2, "upper_mark_eV": -0.6}}, "states_at_the_fermi_level_per_eV_per_atom": 0.82, "mean_states_per_eV_per_atom_in_ranges_from_the_fermi_level": {"−1.5 to 0 eV": 0.83, "−0.3 to 0 eV": 0.75, "0 to 0.3 eV": 1.02, "0 to 1.5 eV": 1.09}, "shares_at_the_fermi_level_percent": {"Sc 3d": 76, "Ga 4p": 6, "Au 5d": 1, "the rest": 18}, "states_at_the_fermi_level_per_eV_per_atom_of_its_element": {"Sc 3d": 0.99, "Au 5d": 0.042, "Ga 4s": 0.013, "Ga 4p": 0.18}}, "structure": {"cell": {"a": 7.044, "c": 13.464}, "sites": [["Sc", "4c", 0, 0, 0], ["Sc", "16l", 0.1711, 0.6711, 0.1471], ["Au", "4a", 0, 0, 0.25], ["Ga", "8h", 0.3744, 0.8744, 0]], "relaxed_in": "r²SCAN", "starting_structure": "a calculated one from the Alexandria database"}, "ground_state": {"method": "r²SCAN", "program": "our DFT code", "energy_above_hull_meV_per_atom": 49, "magnetic_order": "none"}, "notes_on_the_results": {"notes": ["Within 1.5 eV of the Fermi level the density of states, per eV and atom and averaged over about 0.1 eV, is highest (1.42) at +0.80 eV. It stays above half of that from −0.13 to +1.38 eV. Within 1.5 eV of the Fermi level it is lowest (0.53) at the upper end of that range."]}, "run_times": {"this_property": ["Our DFT code, r²SCAN single point with density of states (16 atoms, 6×6×6 k-mesh, 11×11×11 k-mesh for the density of states): 34 s on 16 vCPUs (AMD EPYC)."]}}